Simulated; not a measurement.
{"formula": "CuZnAl2", "space_group": "R-3m", "property": "Bader charges", "method": {"name": "r²SCAN, with Bader's analysis of the density", "program": "our DFT code", "known_error": "In our tests on over 100 crystals, our DFT code's and VASP's mean charges of an element differed by 0.01 e in the median, and by about 0.3 e at most, in perchlorates, where our DFT code's match a calculation with all the electrons."}, "notes": ["A Bader charge is not an oxidation state: in a salt it's usually smaller, and in an alloy it also counts how the atoms share the space.", "Our own script averages the atoms' charges, and gives any maximum of the density on a bond between two like atoms of a non-metal or metalloid to those atoms.", "Electrons between the atoms, as in an electride, count as an atom's unless the density has a maximum there."], "values": {"mean_charges_e": {"Cu": -1.34, "Zn": -0.63, "Al": 0.99}, "mean_basin_volumes_Å3": {"Cu": 18.4, "Zn": 17.3, "Al": 10.8}}, "structure": {"cell": {"a": 2.832, "c": 24.777}, "sites": [["Cu", "3a", 0, 0, 0], ["Zn", "3b", 0, 0, 0.5], ["Al", "6c", 0, 0, 0.2541]], "relaxed_in": "r²SCAN", "starting_structure": "a calculated one from the Alexandria database"}, "ground_state": {"method": "r²SCAN", "program": "our DFT code", "energy_above_hull_meV_per_atom": 107, "magnetic_order": "none"}, "run_times": {"this_property": ["Our DFT code, r²SCAN single point with Bader charges (4 atoms, 4,563 k-points): 29 s on 4 vCPUs (AMD EPYC)."]}}